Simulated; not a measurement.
{"formula": "Y2Pd12Sn7", "space_group": "P-3", "property": "relaxed structure and formation energy", "method": {"name": "r²SCAN", "program": "dft", "known_error": "On alloys and other crystals with few anions or none in our tests, it missed measured formation enthalpies by 0.05 eV per atom and volumes by 1.5% on average. Its competing phases and elements may have used any of our builds. Put on one zero, their energies agreed within 0.13 meV per atom in nine of ten, but about one magnetic run in fifty ended in another state."}, "notes": ["A learned potential took the relaxation's first steps, and DFT finished it. No distortion of lower symmetry was looked for, except any that an order of spins or orbitals brings, so the crystal may be unstable against one.", "The values with spin–orbit coupling rest on a further run, with no atom moved. All the others leave it out.", "The hull is built from a list of measured and predicted phases of these elements, in the same method. Most of those were relaxed by a learned potential and then loosely by DFT, which in a few left the potential's cell as it was.", "In our tests the cohesive energies of 22 transition metals missed by 0.4 eV per atom on average, and a compound carries its elements' errors in proportion.", "The states at the Fermi level are averaged over about 0.1 eV.", "A label such as Pd1 counts that element's sites, in the structure's order.", "The formation energy is relative to hcp Y (ferromagnetic in r²SCAN, unlike the real metal; the moments lower that metal by about 40 meV per Y atom), fcc Pd (ferromagnetic in r²SCAN, unlike the real metal; the moments lower that metal by about 10 meV per Pd atom) and grey Sn.", "Our list of phases has no other structure of this formula, so none was compared.", "r²SCAN puts grey tin, the reference for Sn, about 0.1 eV per atom too far below white tin, the metal (against the real difference in Mehl et al., arXiv:2010.07168). So a metal's formation energy can be about 0.1 eV too high for each Sn atom, as our fit to measured intermetallics also finds, with a wide scatter. That changes its energy above the hull only where elemental Sn is a competing phase."], "values": {"formation_energy_eV_per_atom": -0.62, "energy_above_hull_meV_per_atom": 57, "cohesive_energy_eV_per_atom": 4.44, "band_gap_eV": 0.0, "states_at_fermi_level_per_eV_per_atom": 0.32, "unenhanced_sommerfeld_coefficient_mJ_per_K2_per_mol_of_atoms": 0.75, "density_g_per_cm3": 9.47, "volume_Å3_per_atom": 19.08, "magnetic_order": "none", "formation_energy_with_spin_orbit_eV_per_atom": -0.615, "band_gap_with_spin_orbit_eV": 0.0, "states_at_fermi_level_with_spin_orbit_per_eV_per_atom": 0.32, "dimensions_of_bonding": 3, "is_polar": false, "nearest_neighbours_Å": {"Pd–Sn": 2.64, "Y–Sn": 3.26}, "neighbours": {"Y": "6 Sn at 3.26 Å, 6 Pd (3 at 3.30 and 3 at 3.35 Å) and 2 Y at 3.92 Å [6 more Pd at 3.85 to 3.90 Å]", "Pd1": "4 Sn at 2.64 to 2.71 Å, 5 Pd at 2.99 to 3.17 Å and 2 Y at 3.30 and 3.35 Å", "Pd2": "4 Sn (1 at 2.64, 1 at 2.67 and 2 at 2.69 Å) and 7 Pd at 2.99 to 3.17 Å", "Sn1": "6 Pd at 2.64 Å", "Sn2": "7 Pd at 2.64 to 2.71 Å and 2 Y at 3.26 Å"}, "shortest_distances_of_other_pairs_Å": {"Sn–Sn": 3.92}, "lowest_mixture_of_other_formulas": [{"formula": "Pd2Sn", "space_group": "Pnma", "share_of_atoms": 0.48, "formation_energy_eV_per_atom": -0.528, "structure_is_from": "the Materials Project"}, {"formula": "Y13Pd40Sn31", "space_group": "P6/mmm", "share_of_atoms": 0.364, "formation_energy_eV_per_atom": -0.773, "structure_is_from": "the Materials Project"}, {"formula": "YPd2Sn", "space_group": "P6_3/mmc", "share_of_atoms": 0.156, "formation_energy_eV_per_atom": -0.913, "structure_is_by_analogy": true}], "energy_above_that_mixture_meV_per_atom": 57}, "structure": {"cell": {"a": 10.865, "c": 3.919}, "sites": [["Y", "2d", "1/3", "2/3", 0.2572], ["Pd", "6g", 0.0681, 0.4442, 0.7465], ["Pd", "6g", 0.1116, 0.2576, 0.2597], ["Sn", "1a", 0, 0, 0], ["Sn", "6g", 0.1166, 0.7075, 0.757]], "relaxed_in": "r²SCAN", "before_relaxation": {"source": "a guess, made by putting other elements into a known structure and scaling its cell", "space_group": "P-3", "cell": {"a": 10.708, "c": 4.129}, "sites": [["Y", "2d", "1/3", "2/3", 0.2596], ["Pd", "6g", 0.0623, 0.4394, 0.7443], ["Pd", "6g", 0.1188, 0.2592, 0.2652], ["Sn", "1a", 0, 0, 0], ["Sn", "6g", 0.1121, 0.7083, 0.7606]]}}, "notes_on_the_results": {"notes": ["The YPd₂Sn in the mixture lies 28 meV per atom below a measured form, which is in space group Fm-3m (COD 1523938).", "No lower state came from starting with parallel spins."]}, "run_times": {"relaxation_and_ground_state": ["The learned potential PET-MAD, first guess at the structure, which DFT may not use (21 atoms): 15 s on 4 vCPUs (AMD EPYC).", "r²SCAN single point, 2 runs (21 atoms): 36 s (81 k-points, light settings) and 44 s (24 k-points, spin-polarised) on 4 vCPUs (Intel Xeon).", "r²SCAN single point, 3 runs (21 atoms): from 10 s (81 k-points, spin-polarised, light settings) to 23 s (325 k-points) on 16 vCPUs (Intel Xeon), summing to 48 s.", "r²SCAN relaxation, 2 runs (21 atoms): 41 s (96 k-points, 4 steps) and 52 s (325 k-points, 5 steps) on 16 vCPUs (Intel Xeon).", "r²SCAN single point with band energies (21 atoms, 144 k-points, bands at 100 k-points): 37 s on 16 vCPUs (Intel Xeon).", "r²SCAN single point with density of states (21 atoms, 81 k-points, 648-point k-mesh for the density of states): 20 s on 16 vCPUs (Intel Xeon).", "r²SCAN+SOC single point with density of states (21 atoms, 81 k-points, 648-point k-mesh for the density of states): 2.7 min on 16 vCPUs (Intel Xeon).", "Together these used 1.7 vCPU-hours."]}}